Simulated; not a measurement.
{"formula": "Rb2CuAuF6", "space_group": "I4/mmm", "property": "band gap", "method": {"name": "HSE06, without phonons or spin–orbit coupling, but for the values that name the coupling", "program": "dft", "known_error": "In our tests on 44 magnetic insulators of 3d metals, HSE06 missed the measured gap, mostly an edge of absorption, by 0.7 eV on average, and was usually too wide."}, "notes": ["Whether the gap is direct is judged in the zone of the magnetic cell, which is twice as large as the crystal's primitive cell and folds its bands.", "Excitations within a partly filled d shell can absorb light far below this gap.", "That is with the moments along c, and is only an estimate, since a magnet's band edges may be other states in the two methods.", "The remaining notes are on the crystal's structure and ground state.", "r²SCAN can choose the wrong magnetic order, or give one to a crystal that really has none."], "caution": "The crystal's structure or ground state is in some doubt; see the notes after the results.", "structure": {"cell": {"a": 5.943, "c": 9.143}, "sites": [["Rb", "4d", 0, 0.5, 0.25], ["Cu", "2a", 0, 0, 0], ["Au", "2b", 0, 0, 0.5], ["F", "4e", 0, 0, 0.2036], ["F", "8h", 0.2487, 0.2487, 0]], "relaxed_in": "r²SCAN", "starting_structure": "a calculated one from the Open Quantum Materials Database"}, "values": {"band_gap_eV": 2.51, "gap_type": "indirect", "least_direct_gap_eV": 2.57, "band_gap_with_spin_orbit_eV": 2.47, "sizes_of_the_largest_moments_within_atomic_spheres_μB": {"Cu": 0.79, "Au": 0.56}}, "ground_state": {"method": "r²SCAN", "program": "dft", "energy_above_hull_meV_per_atom": 54, "band_gap_eV": 0.72, "band_gap_with_spin_orbit_eV": 0.68, "magnetic_order": "antiferromagnetic"}, "notes_on_the_results": {"notes": ["The gap with spin–orbit coupling is HSE06's, less the 0.04 eV that the coupling takes from the gap in r²SCAN on this structure.", "The remaining notes are on the crystal's structure and ground state.", "In its magnetic order, a distortion strains the crystal by up to 2.0% and shifts atoms by up to 0.10 Å, which is averaged out in the structure that is given."]}, "run_times": {"this_property": ["HSE06 single point with band energies (20 atoms, 32 k-points, bands at 4 k-points, spin-polarised): 94 s on 16 vCPUs (Intel Xeon)."]}}